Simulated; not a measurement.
{"formula": "Cs2RuF8", "space_group": "C2/m", "property": "refractive index and optical absorption", "method": {"name": "r²SCAN by independent particles, moved to HSE06's gap, without excitons, local fields, phonons or spin–orbit coupling", "program": "dft", "known_error": "We have no test on magnets, and in our tests on 54 other crystals with direct gaps over 1.2 eV, it missed the refractive index measured below the gap by 3% on average."}, "notes": ["In a magnet one shift for all transitions is crude, and those within an ion's own shell, which colour many such crystals, are missing.", "The onsets share the error of HSE06's gap. In our one test on a magnet of a 4d or 5d metal HSE06's gap was about 2 eV wider than the measured one, and in 44 magnetic insulators of 3d metals it missed by 0.7 eV on average.", "Coordinates of k are in the reciprocal axes of the conventional cell.", "The remaining notes are on the crystal's structure and ground state.", "r²SCAN can choose the wrong magnetic order, or give one to a crystal that really has none."], "caution": "The crystal's structure or ground state is in some doubt; see the notes after the results.", "structure": {"cell": {"a": 11.414, "b": 8.247, "c": 5.323, "beta": 104.91}, "sites": [["Cs", "4i", 0.3263, 0, 0.7756], ["Ru", "2a", 0, 0, 0], ["F", "4i", 0.0894, 0, 0.3465], ["F", "4i", 0.435, 0, 0.3374], ["F", "8j", 0.1036, 0.1604, 0.9319]], "relaxed_in": "r²SCAN", "starting_structure": "a calculated one from the Alexandria database"}, "values": {"refractive_index_at_long_wavelengths": 1.55, "electronic_permittivity": 2.4, "refractive_index_at_589_nm": 1.58, "refractive_index_at_589_nm_by_polarisation": {"along b": 1.53, "at 30° from a": 1.54, "at 45° from c": 1.67}, "birefringence_at_long_wavelengths": 0.12, "birefringence_at_589_nm": 0.144, "abbe_number": 23, "onset_of_direct_absorption_at_1_per_μm_eV": 3.42, "onset_above_band_gap_eV": 0.0, "onset_of_direct_absorption_at_10_per_μm_eV": 4.63, "direct_absorption_at_589_nm_per_μm": 0, "efficiency_of_an_ideal_solar_cell_0.5_μm_thick_by_direct_absorption_percent": 0.7}, "ground_state": {"method": "r²SCAN", "program": "dft", "energy_above_hull_meV_per_atom": 47, "magnetic_order": "ferromagnetic", "kind_of_order_is_decided_in_this_method": false}, "notes_on_the_results": {"notes": ["Every transition is moved up by 1.46 eV, which makes the least direct gap 3.42 eV, as in HSE06. That is also its band gap.", "The transition across r²SCAN's least direct gap, at the zone-boundary point k = (1, 0, 0), is forbidden or nearly so: its Kane energy 2|p|²/m is under 0.01 eV. The first transition at that point whose mean Kane energy is 1 eV or more lies 1.52 eV higher.", "Some polarisation reaches 1 per μm at 3.42 eV, and each has done so by 4.14 eV. But they don't all reach it at once until 5.56 eV.", "Up to 10 eV, the mean ε₂, smoothed by 0.1 eV, has 7 peaks, of which the lowest in energy and the most prominent are 0.33 at 4.2 eV, 2.8 at 5.0 eV, 4.8 at 5.9 eV and 3.6 at 9.2 eV.", "The remaining notes are on the crystal's structure and ground state.", "The magnetic order is undecided, since the lowest states are too close to rank with confidence.", "Without a U, the gap in r²SCAN of a compound with moments on an open d shell can be several times too narrow.", "The ground state leaves out spin–orbit coupling, which is strong on Ru, and can change or remove the moments, and with them the order and any gap."]}, "run_times": {"this_property": ["HSE06 single point with band energies (11 atoms, 36 k-points, bands at 5 k-points, spin-polarised): 32 s on 16 vCPUs (Intel Xeon).", "r²SCAN single point with independent-particle optics (11 atoms, 168 k-points, 84-point k-mesh for the optics, 98 bands, k·p interpolation between the k-points, spin-polarised): 51 s on 16 vCPUs (Intel Xeon).", "r²SCAN single point with independent-particle optics (11 atoms, 168 k-points, 1 k-point for the optics, 24 empty bands, spin-polarised): 22 s on 16 vCPUs (Intel Xeon).", "Together these used 28 vCPU-minutes."]}}